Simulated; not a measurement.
{"formula": "CoPtSbO6", "space_group": "P-31c", "property": "electric field gradients and quadrupole couplings", "method": {"name": "r²SCAN+U (U = 2.3 eV on Co)", "program": "dft", "known_error": "In our tests on 74 crystals, none a known magnet or with a U, 83 quadrupole couplings lay typically 10% from the measured ones, but small ones can be far off, and in four salts with nearly degenerate d orbitals Fe's Mössbauer splittings were mostly 1.6 to 3 times too large."}, "notes": ["The gradients are for atoms at rest. Vzz is the tensor's principal value of largest size. A coupling is the size of eQVzz/h, for the isotope's tabulated quadrupole moment Q (Stone, IAEA, INDC(NDS)-0833, 2021).", "Spin–orbit coupling is left out, which can move the gradients at and beside Pt and Sb. In our tests it moved some heavy elements' by next to nothing, and Bi's in Bi₂Se₃ by over half.", "The gradients are those of the magnetic state, whose order, uneven filling of the orbitals or slight distortion can give a site a gradient or an asymmetry that the structure's symmetry forbids. Where it makes a site's atoms differ, the largest is given. An NQR line leaves out the hyperfine field of that order, which would split it.", "The remaining notes are on the crystal's structure and ground state.", "r²SCAN+U can choose the wrong magnetic order, or give one to a crystal that really has none."], "caution": "Some of these results are doubtful; see the notes after them.", "structure": {"cell": {"a": 5.178, "c": 8.638}, "sites": [["Co", "2b", 0, 0, 0], ["Pt", "2c", "1/3", "2/3", 0.25], ["Sb", "2d", "2/3", "1/3", 0.25], ["O", "12i", 0.0011, 0.346, 0.1288]], "relaxed_in": "r²SCAN+U (U = 2.3 eV on Co)", "starting_structure": "a calculated one from the Alexandria database"}, "values": {"sites": {"Co": {"Vzz_1e21_V_per_m2": 8.67, "asymmetry": 0.0, "isotope": "59Co", "quadrupole_coupling_size_MHz": 88.1, "highest_NQR_line_MHz": 18.9}, "Pt": {"Vzz_1e21_V_per_m2": null}, "Sb": {"Vzz_1e21_V_per_m2": 7.61, "asymmetry": 0.0, "Vzz_axis": "along c", "isotope": "121Sb", "quadrupole_coupling_size_MHz": 99.9, "highest_NQR_line_MHz": 30.0}, "O": {"Vzz_1e21_V_per_m2": -10.8, "asymmetry": 0.53, "isotope": "17O", "quadrupole_coupling_size_MHz": 6.67, "highest_NQR_line_MHz": 1.91}}}, "ground_state": {"method": "r²SCAN+U", "program": "dft", "energy_above_hull_meV_per_atom": 94, "magnetic_order": "ferromagnetic"}, "notes_on_the_results": {"notes": ["In 10²¹ V/m², Vzz comes out as +5.67 (asymmetry 0.01) at Pt. That isn't given as a value, since it's what is left of large parts that cancel, on which our codes have disagreed.", "By Löwdin's projections, Sb's p orbital along the axis of Vzz holds 0.56 electrons, and the two across it 0.59 each on average. These counts move charge from anions to cations, so they compare only between sites with like neighbours, and to about 0.03 electron. In our tests an imbalance of under 0.2 electron followed the gradient poorly.", "At Co and O, a coarser mesh of k-points may change the gradient by up to a quarter, or by 0.04 × 10²¹ V/m² where it is small.", "The remaining notes are on the crystal's structure and ground state.", "Another structure of this formula, one built by analogy with a form of PtCrSbO₆, in space group P4_2nm, lies 82 meV per atom below the crystal.", "The electrons with a U may settle in several states, and this is the lowest that a search found in this cell.", "The crystal comes out as a metal with its U, which suits insulators: a U favours moments, and an order of charges or orbitals that would open a gap can be missed.", "Spin–orbit coupling takes the ground state's density of states at the Fermi level from 0.34 to 0.44 per eV per atom."]}, "run_times": {"this_property": ["r²SCAN+U single point with electric field gradients, 2 runs (18 atoms, spin-polarised): 87 s (432 k-points) and 2.0 min (1,008 k-points) on 16 vCPUs (AMD EPYC).", "r²SCAN+U single point (18 atoms, 432 k-points, spin-polarised): 80 s on 16 vCPUs (AMD EPYC).", "Together these used 77 vCPU-minutes."]}}